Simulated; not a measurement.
{"formula": "YbSnF6", "space_group": "R-3", "property": "plasma frequency and Fermi velocity", "method": {"name": "r²SCAN", "program": "The DFT code and BoltzTraP2 26.3.1", "known_error": "In our tests on 28 metals, its plasma frequencies missed the measured ones by 13% in the median and were mostly too high, most of all in the magnets Fe and FeSn, at 1.7 and 2.6 times the measured."}, "notes": ["BoltzTraP2 interpolated the bands from 7906 irreducible k-points. The sums over the Fermi surface are at 300 K, without spin–orbit coupling, averaged over magnetic domains. The plasma frequency is Drude's, unscreened. All electrons are taken to have one mean free path λ, which isn't calculated. Correlations that make electrons heavier are left out.", "These are the figures of the magnetic order that is given, and can change much with that order.", "The remaining notes are on the crystal's structure and ground state.", "r²SCAN binds trivalent Yb too weakly, by about 0.6 eV for each Yb atom beyond its usual error, and divalent YbCl₂ by 0.4, in our tests against measurement.", "r²SCAN can give a metal moments that are too large, or that the real one lacks, and can choose the wrong order."], "caution": "Some of these results are doubtful; see the notes after them.", "values": {"plasma_frequency_eV": 0.78, "rms_fermi_velocity_1e5_m_per_s": 0.87, "resistivity_times_mean_free_path_1e-16_ohm_m2": 112, "lowest_plasma_frequency_eV": 0.69, "highest_plasma_frequency_eV": 0.82, "resistivity_times_mean_free_path_along_best_axis_1e-16_ohm_m2": 108, "resistivity_times_mean_free_path_along_worst_axis_1e-16_ohm_m2": 114}, "structure": {"cell": {"a": 5.862, "c": 14.728}, "sites": [["Yb", "3a", 0, 0, 0], ["Sn", "3b", 0, 0, 0.5], ["F", "18f", 0.0195, 0.4398, 0.2459]], "relaxed_in": "r²SCAN", "starting_structure": "a guess, made by putting other elements into another crystal's structure, and relaxing or resizing it with learned potentials"}, "ground_state": {"method": "r²SCAN", "program": "dft", "energy_above_hull_meV_per_atom": 113, "magnetic_order": "antiferromagnetic", "kind_of_order_is_decided_in_this_method": false}, "notes_on_the_results": {"notes": ["The plasma frequency is 0.82 eV in the ab plane and 0.69 along c, with a root mean square of 0.78. On their own k-mesh, these sums have 0.57 states per eV and atom at the Fermi level.", "The resistivity times λ is 114 × 10⁻¹⁶ Ω m² in the ab plane and 108 along c, with a harmonic mean of 112.", "r²SCAN puts ytterbium's filled 4f states too high, so the real crystal may be a semiconductor, with no Fermi surface.", "The remaining notes are on the crystal's structure and ground state.", "The magnetic order is undecided, since the lowest states are too close to rank with confidence.", "r²SCAN puts ytterbium's filled 4f states too high, which often closes a gap. In that functional the crystal's electrons nearly fill whole bands, so the real one may well be a semiconductor.", "Spin–orbit coupling takes the ground state's density of states at the Fermi level from 0.47 to 0.58 per eV per atom.", "Spin–orbit coupling takes the ground state's largest spin moment from 0.28 to 0.17 μB.", "Its moment on Yb probably comes from its 4f states lying too high, since divalent Yb has none."]}, "run_times": {"this_property": ["r²SCAN single point with band energies, 18 runs (16 atoms, 392 k-points, spin-polarised): from 73 s (bands at 320 k-points) to 3.1 min (bands at 988 k-points) on 16 vCPUs (Intel Xeon), summing to 41 min.", "BoltzTraP2, band interpolation and Boltzmann transport, 4 runs (16 atoms, 12 bands): from 4 s (132 irreducible k-points) to 30 s (2,664 irreducible k-points) on 4 vCPUs (Intel Xeon), summing to 47 s.", "BoltzTraP2, band interpolation and Boltzmann transport (16 atoms, 12 bands, 7,906 irreducible k-points): 2.2 min on 32 vCPUs (AMD EPYC).", "Together these used 12 vCPU-hours."]}}